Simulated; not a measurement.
{"formula": "Ca6Sb3O2", "space_group": "I4/mmm", "property": "Bader charges", "method": {"name": "r²SCAN+rVV10, with Bader's analysis of the density", "program": "our DFT code", "known_error": "In our tests on over 100 crystals, our DFT code's and VASP's mean charges of an element differed by 0.01 e in the median, and by about 0.3 e at most, in perchlorates, where our DFT code's match a calculation with all the electrons."}, "notes": ["A Bader charge is not an oxidation state: in a salt it's usually smaller, and in an alloy it also counts how the atoms share the space.", "Our own script averages the atoms' charges, and gives any maximum of the density on a bond between two like atoms of a non-metal or metalloid to those atoms.", "Electrons between the atoms, as in an electride, count as an atom's unless the density has a maximum there.", "The values leave out spin–orbit coupling."], "structure": {"cell": {"a": 4.676, "c": 25.072}, "sites": [["Ca", "4e", 0, 0, 0.3073], ["Ca", "8g", 0, 0.5, 0.0858], ["Sb", "2a", 0, 0, 0], ["Sb", "4e", 0, 0, 0.1789], ["O", "4e", 0, 0, 0.398]], "relaxed_in": "r²SCAN+rVV10", "starting_structure": "a calculated one from the Alexandria database"}, "values": {"mean_charges_e": {"Ca": 1.43, "Sb": -1.85, "O": -1.52}, "mean_basin_volumes_Å3": {"Ca": 14.1, "Sb": 51.4, "O": 17.5}}, "ground_state": {"method": "r²SCAN+rVV10", "program": "our DFT code", "energy_above_hull_meV_per_atom": 85, "magnetic_order": "none"}, "run_times": {"this_property": ["Our DFT code, r²SCAN+rVV10 single point with Bader charges (11 atoms, 324 k-points): 37 s on 4 vCPUs (AMD EPYC)."]}}